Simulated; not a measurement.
{"formula": "Nb2Se9", "space_group": "C2/c", "property": "band gap under pressure", "method": {"name": "r²SCAN+rVV10, from cells of slightly less and more volume with the shape and atoms relaxed, at 0 K", "program": "dft", "known_error": "In our tests of r²SCAN on nine mostly stiff crystals without moments, the gap's dE/d ln V was on average 1.0 eV from the measured one and its dE/dP 7 meV per GPa, though a soft crystal's error per GPa can be many times that."}, "notes": ["Its molecules, chains or layers are only weakly bound to one another, so the modulus, and any slope per GPa, is rough."], "caution": "Some of these results are doubtful; see the notes after them.", "structure": {"cell": {"a": 10.929, "b": 12.786, "c": 8.191, "beta": 94.77}, "sites": [["Nb", "8f", 0.1312, 0.2316, 0.4139], ["Se", "4e", 0, 0.0813, 0.25], ["Se", "8f", 0.0591, 0.1474, 0.9588], ["Se", "8f", 0.1042, 0.3062, 0.1011], ["Se", "8f", 0.1621, 0.3488, 0.6791], ["Se", "8f", 0.2343, 0.4187, 0.4439]], "relaxed_in": "r²SCAN+rVV10", "starting_structure": "a guess, made by putting other elements into another crystal's structure, and relaxing or resizing it with learned potentials"}, "values": {"gap_slope_with_pressure_meV_per_GPa": -97.3, "gap_slope_with_log_volume_eV": 1.77, "least_direct_gap_slope_with_log_volume_eV": 1.83, "hydrostatic_bulk_modulus_GPa": 18.2}, "ground_state": {"method": "r²SCAN+rVV10", "program": "dft", "energy_above_hull_meV_per_atom": 0, "band_gap_eV": 0.82, "magnetic_order": "none"}, "notes_on_the_results": {"notes": ["With 2% less and more volume (steps of 0.02 in ln V), and the shape and atoms relaxed, the pressure changes by +0.40 and −0.33 GPa, which is a bulk modulus of 18.2 GPa. Each 1% of volume changes a by 0.22%, b by 0.50% and c by 0.31%, and the angles too.", "The r²SCAN+rVV10 gap changes by −36 meV when squeezed and by +35 meV when stretched, so dE/d ln V is 1.77 eV and dE/dP is −97.3 meV per GPa.", "The least direct gap changes by −38 meV when squeezed and by +36 meV when stretched, so its dE/d ln V is 1.83 eV and its dE/dP is −100.8 meV per GPa.", "Its elastic constants didn't settle whether the structure is mechanically stable, and these results are for it with its symmetry kept.", "The remaining notes are on the crystal's structure and ground state.", "At its size, the gap in r²SCAN+rVV10 is typically 20 to 40% too narrow, by our tests, and can be under half the real one."]}, "run_times": {"this_property": ["r²SCAN+rVV10 relaxation in a fixed cell, 9 runs (22 atoms, 75 k-points): from 20 s (1 step) to 79 s (7 steps) on 16 vCPUs (AMD EPYC), summing to 6.5 min.", "r²SCAN+rVV10 single point with band energies, 3 runs (22 atoms, 48 k-points, bands at 39 k-points): 18 to 21 s each on 16 vCPUs (AMD EPYC), summing to 59 s.", "Together these used 2.0 vCPU-hours."]}}